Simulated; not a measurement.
{"film": "amorphous In–Ga–Zn oxide (In:Ga:Zn = 3:1:2)", "defect": "an oxygen vacancy", "method": "Plane-wave PAW DFT in VASP 6.6.1, with the potentials In_d, Ga_d_GW, Zn, O and H, at 450 eV, in a periodic amorphous cell of about 72 metal atoms, made self-consistent at the one k-point (¼, ¼, ¼). Each run begins with a rough one in PBEsol, which in a charged cell gives a BRMIX warning, as it starts from neutral atoms. Every run is a single point at a structure that r²SCAN relaxed in our DFT code, in a cell that a learned potential had quenched. A defect's structure is a minimum from a search about one site. It needn't be the lowest there, nor its charge the stable one. The cell has one defect for about 100 O, and a uniform background cancels any charge. Its O are matched to the perfect film's by the least movement, which also names any vacant site, and a distance from the defect is from the nearest of that site and its H. r²SCAN and LAK are meta-GGAs, and HSE06 is a screened hybrid. A hyperfine coupling, as ESR or ENDOR sees it, is between the cell's one unpaired electron and a nucleus, with the atoms at rest, scalar relativity and no spin–orbit coupling. It has an isotropic (Fermi contact) part and a dipolar one, and its principal values include both. The core's polarisation is included for O, and left out for the metals. The nuclear g-factors are 5.586 for ¹H, −0.758 for ¹⁷O, 1.231 for ¹¹⁵In, 1.344 for ⁶⁹Ga and 0.350 for ⁶⁷Zn, from PySCF's table. An atom's spin is that within its own sphere, so the atoms' spins add up to less than one, and H's small sphere holds only about 37% of a neutral H atom's. The spread is the share of the atoms over which the spin lies, by the participation ratio of their spins' sizes. The pattern's standard deviation is that in field of all the ESR lines together, resolved splittings included, from the couplings of all the cell's In, Ga and H, taken as those isotopes, over all directions, at a g of 2 and in a much greater field. It isn't one line's width, and where one nucleus gives most of it, ESR may see separate lines. In, Ga and Zn count as bonded to O within 2.65, 2.35 and 2.5 Å, and to H within 2.45, 2.2 and 2.25, and H to O within 1.3.", "film's_making": "The film is modelled by 7 cubic, periodic and stoichiometric cells of 168 atoms, with no surface and no hydrogen of their own. A learned potential cooled each from a melt, at 10 K/ps from 1,900 to 700 K, at no pressure. 1 more of this film's cells was dropped for beginning to crystallise. r²SCAN relaxed the cells to zero pressure, though a cube keeps a shear stress of about 1 GPa, and aged them: it put a vacancy (neutral, and +2) or a proton at each O, or a hydride beside each metal atom, relaxed, undid that and relaxed again, and kept any form that was over 0.04 eV lower with no O–O or metal–metal bond. A wider search can still find lower ones. A sputtered or ALD film isn't made so, and its structure may differ.", "known_errors": "Such a form is almost never the stable one, and many sites have none. Of about 2,100, 99% lay over the mean of the two neighbouring charges in HSE06, and a neutral H atom by 1.7 to 3.2 eV. In eight small radicals in r²SCAN, each element's largest principal values were on average within 3% of those of PySCF with all electrons. In another, whose spin lies in a p orbital of O, r²SCAN's isotropic part there was 50% too large, and HSE06's 4%. At a Zn with spin in its d shell, the core's term that is left out can exceed the isotropic coupling. In six defects' cells in r²SCAN, four k-points moved the largest isotropic coupling by at most 3%, though in three the gap closed, so a larger cell, which wasn't tried, might not hold the electron so. LAK's and HSE06's values are at r²SCAN's structure, and would differ at their own. No second code has repeated a film.", "lab_check": "Against the largest principal values at ten nuclei, of interstitial Zn in ZnSe, H in CaF₂, muonium in MgO and the radicals ZnH, GaO and InO, HSE06's median miss was 5%, with eight within 30%, which passes our bars of 15% and three quarters. r²SCAN's was 5%, and LAK's 6%. But the only Ga and In among them, in GaO and InO, were 46 and 68% too small in HSE06, 30 and 44% in r²SCAN, and 10 and 12% in LAK. We found no measured coupling of a vacancy, or in a film.", "series": "Hyperfine couplings: oxygen vacancies in amorphous In–Ga–Zn oxide (In:Ga:Zn = 3:1:2)", "cell": {"name": "cell 7, site 76", "atoms_with_no_defect": "In36 Ga12 Zn24 O96", "side_Å": 12.89, "film's_density_g/cm³": 6.19}, "charge": "+1", "metals_about_the_vacant_site_in_the_perfect_film": "In2GaZn", "atoms_within_4_Å_of_the_defect_or_described_below,_by_their_numbers_in_this_cell,_xyz_in_Å": "the vacant site: 0.00 0.00 0.00; Ga 36: 0.41 -1.02 1.44; O 131: -1.83 -0.32 -1.17; In 0: -1.82 1.25 0.12; O 90: -0.07 2.45 -0.29; In 1: -0.34 -0.15 -2.58; O 138: 1.62 0.75 -1.92; Zn 64: 1.80 1.98 -0.38; O 128: 2.20 -1.49 1.29; O 147: -0.87 -2.38 1.79; O 159: -0.64 -2.92 -1.05; O 149: 0.63 -0.26 3.11; O 74: -1.28 2.02 2.09; Ga 41: -1.79 -3.21 0.38; O 108: -0.67 1.93 -3.14; Zn 62: 1.11 -3.12 -1.77; O 92: 0.84 -1.76 -3.23; O 117: -3.68 1.03 1.02; Zn 50: -3.56 -1.27 -1.17; In 31: 2.77 -0.79 3.31; In 7: -1.64 -3.75 -2.69", "about_this_form": ["In r²SCAN this form's highest filled level lies over the conduction edge or within 0.6 eV of it, so in a larger cell the band may take its electrons."], "electrons": "one more than O²⁻, OH⁻, H⁻ and H₂ need", "spin's_spread": {"r²SCAN": 0.032, "LAK": 0.031, "HSE06": 0.026}, "atom_with_the_most_spin_in_its_sphere": {"r²SCAN": "Ga 36", "LAK": "Ga 36", "HSE06": "Ga 36"}, "nuclei,_which_are_any_H_and_the_atoms_with_the_most_spin_or_contact_density": [{"nucleus": "⁶⁹Ga of atom 36", "neighbours": "O at 1.85, 1.86 and 1.90 Å; nearest metal In at 3.03 Å", "from_the_defect_Å": 1.81, "in_the_perfect_film": "O at 1.82, 1.84, 1.85 and 1.88 Å; nearest metal In at 3.03 Å", "moved_from_there_Å": 0.05, "spin_in_s,_p_and_d": {"r²SCAN": "0.131 0.109 0.002", "LAK": "0.138 0.109 0.001", "HSE06": "0.139 0.113 0.006"}, "isotropic_coupling_MHz": {"r²SCAN": 2555, "LAK": 2732, "HSE06": 2676}, "principal_values_MHz": {"r²SCAN": [2486, 2487, 2691], "LAK": [2658, 2658, 2880], "HSE06": [2603, 2605, 2821]}}, {"nucleus": "¹⁷O of atom 149", "neighbours_(and_how_many_O_each_metal_has)": "Ga at 1.85 Å (3 O), In at 2.17 Å (6 O), In at 2.22 Å (6 O)", "from_the_defect_Å": 3.18, "in_the_perfect_film": "Ga at 1.85 Å (4 O), In at 2.16 Å (6 O), In at 2.22 Å (6 O)", "moved_from_there_Å": 0.08, "spin_in_s,_p_and_d": {"r²SCAN": "0.005 0.049 0.000", "LAK": "0.005 0.054 0.000", "HSE06": "0.006 0.049 0.000"}, "isotropic_coupling_MHz": {"r²SCAN": -45.8, "LAK": -47.4, "HSE06": -47.6}, "principal_values_MHz": {"r²SCAN": [-35.4, -35.8, -66.2], "LAK": [-37.2, -37.3, -67.9], "HSE06": [-36.8, -37.5, -68.6]}}, {"nucleus": "¹⁷O of atom 147", "neighbours_(and_how_many_O_each_metal_has)": "Ga at 1.88 Å (4 O), Ga at 1.89 Å (4 O), Ga at 1.90 Å (3 O)", "from_the_defect_Å": 3.1, "in_the_perfect_film": "Ga at 1.87 Å (4 O), Ga at 1.88 Å (4 O), Ga at 1.89 Å (4 O)", "moved_from_there_Å": 0.07, "spin_in_s,_p_and_d": {"r²SCAN": "0.007 0.046 0.000", "LAK": "0.007 0.051 0.000", "HSE06": "0.008 0.046 0.000"}, "isotropic_coupling_MHz": {"r²SCAN": -65.6, "LAK": -68.3, "HSE06": -68.0}, "principal_values_MHz": {"r²SCAN": [-56.0, -56.3, -84.4], "LAK": [-58.7, -58.9, -87.5], "HSE06": [-58.0, -58.4, -87.6]}}, {"nucleus": "¹¹⁵In of atom 0", "neighbours": "O at 2.03, 2.08, 2.16, 2.19 and 2.21 Å; nearest metal Zn at 3.13 Å", "from_the_defect_Å": 2.21, "in_the_perfect_film": "O at 2.06, 2.13, 2.15, 2.20, 2.29 and 2.32 Å; nearest metal Zn at 3.19 Å", "moved_from_there_Å": 0.11, "spin_in_s,_p_and_d": {"r²SCAN": "0.003 0.003 0.004", "LAK": "0.001 0.001 0.005", "HSE06": "0.004 0.004 0.004"}, "isotropic_coupling_MHz": {"r²SCAN": 84, "LAK": 39, "HSE06": 107}, "principal_values_MHz": {"r²SCAN": [77, 77, 99], "LAK": [31, 32, 54], "HSE06": [97, 98, 124]}}, {"nucleus": "¹¹⁵In of atom 31", "neighbours": "O at 2.12, 2.12, 2.12, 2.22, 2.22 and 2.33 Å; nearest metal Ga at 3.03 Å", "from_the_defect_Å": 4.39, "in_the_perfect_film": "O at 2.11, 2.12, 2.13, 2.20, 2.22 and 2.33 Å; nearest metal Ga at 3.03 Å", "moved_from_there_Å": 0.03, "spin_in_s,_p_and_d": {"r²SCAN": "0.005 0.001 0.000", "LAK": "0.004 0.001 0.000", "HSE06": "0.005 0.001 0.000"}, "isotropic_coupling_MHz": {"r²SCAN": 144, "LAK": 118, "HSE06": 138}, "principal_values_MHz": {"r²SCAN": [143, 143, 147], "LAK": [116, 117, 121], "HSE06": [136, 136, 141]}}, {"nucleus": "¹¹⁵In of atom 7", "neighbours": "O at 2.09, 2.09, 2.15, 2.19 and 2.26 Å; nearest metal Zn at 2.96 Å", "from_the_defect_Å": 4.9, "in_the_perfect_film": "O at 2.06, 2.11, 2.14, 2.23, 2.30 and 2.58 Å; nearest metal Zn at 2.91 Å", "moved_from_there_Å": 0.07, "spin_in_s,_p_and_d": {"r²SCAN": "0.002 0.001 0.000", "LAK": "0.002 0.001 0.000", "HSE06": "0.002 0.001 0.000"}, "isotropic_coupling_MHz": {"r²SCAN": 50.6, "LAK": 43.2, "HSE06": 43.0}, "principal_values_MHz": {"r²SCAN": [49.9, 50.0, 52.0], "LAK": [42.4, 42.5, 44.8], "HSE06": [42.3, 42.4, 44.4]}}], "ESR_pattern's_standard_deviation_mT": {"whole": {"r²SCAN": 104.5, "LAK": 110.4, "HSE06": 109.0}, "without_the_nucleus_that_adds_most": {"r²SCAN": 22.3, "LAK": 16.3, "HSE06": 21.0}}, "run_times": ["r²SCAN single point with spin, and hyperfine couplings, in VASP (167 atoms): 1,969 s on 16 vCPUs (Intel Xeon).", "LAK single point with spin, and hyperfine couplings, in VASP (167 atoms): 3,094 s on 16 vCPUs (AMD EPYC).", "HSE06 single point with spin, and hyperfine couplings, in VASP (167 atoms): 3,272 s on 32 vCPUs (AMD EPYC)."]}